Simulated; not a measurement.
{"material": "amorphous SiO₂/largely crystalline HfO₂ with an oxide layer of 50% Eu and 50% Nb", "family": "dipole layers between amorphous silica and largely crystalline hafnia", "design": {"dopant": "Eu", "codopant": "Nb", "share": 50}, "added_cations_1e14_per_cm2": {"Eu": 3.63, "Nb": 3.63}, "method": "Learned potentials made this structure. NEP89 quenched the two films, and PET-MAD relaxed them, and then, with every mass set to 25 u, melted the middle of the stack at 5000 K, held it at 3200 K for 4.5 ps, cooled it to 1400 K in 9 ps and then to 100 K, and relaxed it. r²SCAN in VASP at 420 eV (PAW, Γ point, dipole correction) then relaxed it for up to 12 steps, towards 0.12 eV/Å. Atoms tagged 0 stayed where the potentials put them, and those tagged 2 moved as one body. A threshold shift is the vacuum step of a blank, which is the same stack with a layer of HfO₂, less this stack's. The learned potential is poor for open 4f shells, so it melted Y in place of Eu, and only the DFT relaxation tells the two apart. There Eu is trivalent, with its 4f electrons held in the core, so their levels are left out of the gap. Our DFT code has no PAW file of Eu, Gd or Yb with 4f in the core, so VASP calculated these cells. The undoped ones are our DFT code's.", "check_against_measurements": "This method missed its check: for six elements, differences between mean shifts were 0.32 V off, where 0.25 was allowed and predicting no change gives 0.44. That supports a large change's direction, and not its size. The other quantities are unchecked. No measured shift was compared for Eu. No measured shift was compared for Nb.", "limits": "There is no silicon channel, gate metal or fixed charge, and the layer was put at the interface by hand. The potentials have no explicit long-range electrostatics. PET-MAD's energies favour large dipoles more than r²SCAN's do, so it probably exaggerates differences between layers. The slab's free faces can set its gap. The melt's height is fixed by an assumed volume for each oxide, which the added thickness mostly repeats.", "note": "This is one small glass. Its step scatters from glass to glass by 0.6 to 1.2 V, depending on the layer, so only the mean of many is a prediction. A state's shares are of its weight inside VASP's PAW spheres, and another division would give other shares.", "zero_of_the_shifts": "The blank only adds HfO₂ to HfO₂, which should shift nothing, yet its vacuum step lies 0.26 ± 0.05 V from that of the stack with no layer, for an unknown cause. So the zero of these shifts is unsure by about that much, and those from the blank were mostly more negative than the measured ones. This layer's mean shift is negative from the blank and positive from the stack with no layer, so the calculation doesn't show which way it moves a threshold.", "threshold_shift_of_all_cells_V": {"mean": -0.213, "standard_error": 0.067, "cells": 127, "mean_from_the_stack_with_no_layer": 0.052}, "r2SCAN": {"vacuum_step_hafnia_less_silica_eV": -0.772, "slab_gap_eV": 3.771, "highest_filled_state_shares": {"O": 0.95, "Si": 0.0, "Hf": 0.05, "Nb": 0.0, "Eu": 0.0}, "lowest_empty_state_shares": {"O": 0.15, "Si": 0.0, "Hf": 0.02, "Nb": 0.75, "Eu": 0.07}, "threshold_shift_V": -0.753, "largest_force_left_eV_per_angstrom": 0.08, "dopants": {"Eu": {"effective_coordination_number": 5.09, "oxygen_bond_angstrom": 2.266, "share_of_its_oxygens_on_Si": 0.16, "share_of_its_oxygens_on_Hf": 0.58}, "Nb": {"effective_coordination_number": 4.02, "oxygen_bond_angstrom": 1.893, "share_of_its_oxygens_on_Si": 0.31, "share_of_its_oxygens_on_Hf": 0.25}}, "Si_O_Si_bridges": 43, "oxygens_on_one_Si": 10, "O_O_bonds": 0}, "structure_from_the_learned_potentials": {"cell_angstrom": [10.5, 10.5, 30.0], "elements": "O Si Si O O O Si O O O O Si O Si Si O Si Si O O O Si Si O O O O O O O O O Si O O O Si Si O O O Si O O O O Si O Si O Si O O O O Si O O Si Si O O Si Si O O Si O Si O O O Hf O O Hf O O Hf O O O Hf Hf Hf O O Hf O O Hf O O Hf O O O Hf O O O O O O Hf Hf O O O O O O O O O O O Hf Hf O O O O O O Hf Hf O O Hf O O Hf Hf Hf O O O O Hf O Hf Hf Hf Nb Nb O O O O O Eu O Nb O O O O Eu O O Nb O Eu O O Eu O", "tags": "110111100111101011111011101101111001010000000011000001100111110010010000122122112221122122111222111111122111211212221221112122122211222221111221111111111111111111111111", "positions_angstrom": [[1.619, 2.506, 9.751], [2.318, 8.58, 9.508], [0.545, 3.571, 9.053], [1.095, 2.466, 12.631], [10.382, 3.852, 10.546], [6.85, 2.276, 12.178], [3.86, 1.892, 15.679], [4.433, 6.752, 5.466], [5.133, 9.379, 5.962], [8.776, 9.579, 10.754], [4.86, 5.505, 9.68], [8.372, 6.424, 11.46], [6.649, 0.665, 14.638], [8.955, 9.348, 7.102], [6.718, 9.769, 13.886], [5.259, 4.156, 5.522], [9.26, 9.04, 12.174], [5.698, 8.239, 11.503], [2.262, 0.233, 12.847], [5.252, 1.279, 10.377], [8.644, 5.268, 12.556], [8.358, 6.497, 8.356], [1.746, 9.221, 12.503], [4.955, 4.684, 12.734], [3.836, 2.78, 16.986], [4.256, 7.725, 7.903], [8.794, 6.3, 9.9], [9.501, 7.452, 12.063], [6.817, 6.023, 8.28], [4.565, 2.495, 14.377], [6.962, 7.193, 11.576], [5.84, 9.456, 12.601], [4.943, 10.358, 9.588], [9.848, 2.943, 8.079], [9.446, 10.3, 8.316], [0.138, 9.455, 12.886], [4.066, 5.213, 5.9], [0.62, 2.431, 11.081], [5.896, 3.523, 7.932], [5.955, 1.586, 6.007], [10.474, 4.151, 5.789], [6.244, 3.152, 6.386], [1.408, 8.662, 8.14], [2.59, 8.597, 5.899], [10.284, 9.016, 6.177], [8.441, 7.936, 7.676], [6.63, 2.174, 10.578], [10.206, 1.132, 10.722], [6.064, 0.06, 6.62], [7.864, 3.404, 6.2], [1.165, 8.214, 6.606], [2.559, 4.74, 5.452], [1.379, 4.453, 7.956], [7.785, 1.35, 9.77], [2.328, 1.571, 15.126], [1.242, 4.994, 6.404], [0.971, 6.608, 6.435], [2.659, 6.949, 9.572], [1.428, 1.297, 13.77], [9.077, 0.383, 9.808], [5.816, 9.093, 10.12], [6.749, 3.787, 10.174], [9.262, 3.897, 6.864], [3.867, 6.323, 8.693], [3.408, 9.809, 9.535], [5.434, 0.229, 8.12], [4.122, 8.143, 6.305], [1.557, 8.847, 10.921], [6.134, 4.733, 8.994], [9.126, 5.378, 7.506], [7.634, 10.082, 6.463], [3.843, 5.244, 7.499], [3.868, 2.505, 19.008], [5.568, 7.745, 22.731], [5.566, 10.468, 22.538], [6.618, 0.321, 16.674], [9.067, 7.745, 22.73], [7.319, 5.259, 24.492], [0.289, 7.591, 19.332], [2.117, 3.509, 18.899], [9.07, 10.468, 22.538], [0.316, 2.818, 24.542], [9.067, 3.966, 24.119], [9.042, 4.952, 20.394], [7.322, 2.356, 19.198], [3.816, 5.259, 24.492], [9.065, 2.494, 22.73], [3.622, 7.445, 19.175], [3.816, 8.067, 24.544], [7.317, 2.817, 24.548], [9.045, 10.157, 20.396], [0.429, 1.056, 20.814], [3.972, 9.092, 20.296], [9.068, 9.215, 24.121], [0.318, 8.067, 24.544], [0.318, 0.01, 24.495], [0.338, 9.065, 20.73], [2.042, 4.853, 20.432], [5.646, 0.954, 18.774], [4.672, 6.443, 15.15], [7.361, 6.39, 20.762], [5.47, 6.575, 18.959], [6.469, 8.955, 17.696], [0.316, 5.26, 24.492], [2.068, 3.965, 24.119], [7.469, 7.566, 18.929], [3.762, 6.345, 20.9], [7.27, 2.155, 17.078], [7.317, 0.008, 24.495], [3.814, 1.126, 20.816], [5.666, 3.634, 18.859], [9.069, 5.219, 22.535], [3.879, 3.87, 20.601], [2.068, 10.468, 22.538], [5.568, 5.219, 22.536], [5.568, 2.494, 22.732], [7.182, 9.072, 20.376], [5.568, 3.966, 24.119], [7.317, 6.63, 23.019], [0.041, 0.829, 14.469], [8.957, 1.014, 18.973], [0.274, 6.364, 20.917], [2.068, 2.494, 22.73], [8.532, 10.058, 16.176], [3.817, 2.818, 24.545], [3.817, 1.379, 23.02], [5.605, 5.018, 20.396], [7.318, 8.067, 24.546], [2.066, 5.219, 22.536], [2.067, 9.215, 24.12], [0.238, 3.85, 20.609], [1.952, 8.793, 18.835], [0.316, 6.629, 23.018], [5.568, 9.216, 24.121], [0.316, 1.379, 23.019], [2.067, 7.746, 22.728], [3.817, 0.009, 24.496], [9.172, 8.761, 18.857], [1.216, 5.624, 13.478], [2.074, 10.266, 20.397], [2.276, 0.879, 18.659], [7.316, 1.38, 23.021], [3.817, 6.63, 23.018], [5.586, 10.32, 20.454], [9.997, 5.919, 13.932], [5.625, 7.45, 16.317], [0.768, 9.353, 16.298], [8.897, 3.655, 18.641], [7.267, 1.101, 20.906], [9.762, 7.62, 14.766], [6.961, 4.122, 14.769], [2.676, 9.88, 17.01], [9.667, 4.82, 15.348], [5.944, 3.396, 13.478], [4.354, 7.472, 11.75], [1.962, 6.272, 18.947], [4.49, 0.439, 16.173], [6.324, 8.676, 15.046], [3.436, 6.322, 13.276], [2.366, 8.193, 13.512], [9.168, 6.284, 18.827], [9.913, 9.584, 15.125], [7.345, 3.836, 20.693], [7.984, 4.362, 16.637], [7.085, 6.416, 16.96], [3.977, 8.075, 17.211], [0.288, 2.341, 19.033], [8.282, 9.493, 13.404]]}, "structure_after_r2SCAN": {"cell_angstrom": [10.5, 10.5, 30.0], "elements": "O Si Si O O O Si O O O O Si O Si Si O Si Si O O O Si Si O O O O O O O O O Si O O O Si Si O O O Si O O O O Si O Si O Si O O O O Si O O Si Si O O Si Si O O Si O Si O O O Hf O O Hf O O Hf O O O Hf Hf Hf O O Hf O O Hf O O Hf O O O Hf O O O O O O Hf Hf O O O O O O O O O O O Hf Hf O O O O O O Hf Hf O O Hf O O Hf Hf Hf O O O O Hf O Hf Hf Hf Nb Nb O O O O O Eu O Nb O O O O Eu O O Nb O Eu O O Eu O", "tags": "110111100111101011111011101101111001010000000011000001100111110010010000122122112221122122111222111111122111211212221221112122122211222221111221111111111111111111111111", "positions_angstrom": [[1.602, 2.502, 9.77], [2.309, 8.582, 9.514], [0.545, 3.571, 9.053], [1.05, 2.482, 12.635], [10.371, 3.878, 10.536], [6.906, 2.218, 12.141], [3.819, 1.939, 15.669], [4.433, 6.752, 5.466], [5.133, 9.379, 5.962], [8.752, 9.6, 10.75], [4.858, 5.5, 9.677], [8.324, 6.448, 11.457], [6.611, 0.8, 14.596], [8.955, 9.348, 7.102], [6.663, 9.881, 13.875], [5.259, 4.156, 5.522], [9.208, 9.063, 12.18], [5.668, 8.286, 11.504], [2.207, 0.248, 12.838], [5.229, 1.312, 10.359], [8.581, 5.262, 12.523], [8.358, 6.497, 8.356], [1.7, 9.23, 12.502], [5.018, 4.651, 12.642], [3.765, 2.791, 16.998], [4.256, 7.725, 7.903], [8.768, 6.326, 9.905], [9.446, 7.474, 12.068], [6.817, 6.023, 8.28], [4.479, 2.6, 14.378], [6.928, 7.241, 11.591], [5.779, 9.501, 12.607], [4.928, 10.382, 9.586], [9.848, 2.943, 8.079], [9.446, 10.3, 8.316], [0.092, 9.466, 12.887], [4.066, 5.213, 5.9], [0.582, 2.451, 11.086], [5.896, 3.523, 7.932], [5.955, 1.586, 6.007], [10.474, 4.151, 5.789], [6.244, 3.152, 6.386], [1.408, 8.662, 8.14], [2.59, 8.597, 5.899], [10.284, 9.016, 6.177], [8.441, 7.936, 7.676], [6.631, 2.173, 10.55], [10.156, 1.164, 10.72], [6.064, 0.06, 6.62], [7.864, 3.404, 6.2], [1.165, 8.214, 6.606], [2.559, 4.74, 5.452], [1.379, 4.453, 7.956], [7.755, 1.345, 9.704], [2.294, 1.565, 15.117], [1.242, 4.994, 6.404], [0.971, 6.608, 6.435], [2.65, 6.947, 9.563], [1.38, 1.31, 13.768], [9.054, 0.394, 9.795], [5.819, 9.135, 10.125], [6.761, 3.786, 10.164], [9.262, 3.897, 6.864], [3.867, 6.323, 8.693], [3.4, 9.812, 9.537], [5.434, 0.229, 8.12], [4.122, 8.143, 6.305], [1.534, 8.857, 10.919], [6.134, 4.733, 8.994], [9.126, 5.378, 7.506], [7.634, 10.082, 6.463], [3.843, 5.244, 7.499], [3.822, 2.551, 19.024], [5.511, 7.774, 22.7], [5.509, 10.498, 22.507], [6.556, 0.378, 16.665], [9.01, 7.774, 22.699], [7.262, 5.288, 24.462], [0.233, 7.633, 19.325], [2.104, 3.58, 18.89], [9.013, 10.497, 22.507], [0.26, 2.847, 24.512], [9.01, 3.995, 24.088], [8.987, 4.99, 20.386], [7.248, 2.397, 19.207], [3.759, 5.288, 24.462], [9.008, 2.523, 22.699], [3.566, 7.492, 19.176], [3.759, 8.097, 24.514], [7.26, 2.846, 24.517], [8.984, 10.19, 20.389], [0.364, 1.081, 20.793], [3.928, 9.138, 20.272], [9.012, 9.244, 24.09], [0.261, 8.096, 24.513], [0.261, 0.039, 24.464], [0.28, 9.102, 20.71], [1.996, 4.9, 20.413], [5.575, 1.007, 18.769], [4.704, 6.498, 15.102], [7.306, 6.432, 20.743], [5.416, 6.624, 18.95], [6.389, 9.037, 17.73], [0.259, 5.289, 24.462], [2.011, 3.994, 24.088], [7.416, 7.616, 18.948], [3.708, 6.384, 20.88], [7.197, 2.196, 17.089], [7.26, 0.037, 24.464], [3.764, 1.166, 20.807], [5.609, 3.687, 18.85], [9.012, 5.248, 22.504], [3.837, 3.912, 20.601], [2.011, 10.497, 22.507], [5.511, 5.248, 22.506], [5.511, 2.523, 22.701], [7.119, 9.12, 20.37], [5.511, 3.995, 24.089], [7.26, 6.659, 22.988], [-0.001, 0.856, 14.488], [8.843, 1.03, 18.97], [0.209, 6.408, 20.898], [2.011, 2.523, 22.699], [8.446, 10.119, 16.177], [3.76, 2.847, 24.514], [3.76, 1.408, 22.99], [5.547, 5.059, 20.383], [7.261, 8.096, 24.516], [2.009, 5.248, 22.505], [2.011, 9.244, 24.089], [0.191, 3.909, 20.57], [1.904, 8.832, 18.856], [0.259, 6.658, 22.987], [5.511, 9.245, 24.09], [0.259, 1.408, 22.989], [2.01, 7.775, 22.697], [3.76, 0.038, 24.465], [9.108, 8.791, 18.873], [1.16, 5.627, 13.406], [2.016, 10.299, 20.395], [2.243, 0.923, 18.678], [7.259, 1.409, 22.99], [3.76, 6.659, 22.988], [5.53, 10.362, 20.441], [9.938, 5.915, 13.911], [5.586, 7.54, 16.331], [0.66, 9.307, 16.356], [8.82, 3.683, 18.674], [7.187, 1.146, 20.896], [9.669, 7.625, 14.761], [6.978, 4.153, 14.724], [2.61, 9.94, 16.986], [9.684, 4.817, 15.365], [5.97, 3.347, 13.45], [4.313, 7.518, 11.705], [1.91, 6.325, 18.95], [4.483, 0.493, 16.125], [6.27, 8.845, 15.087], [3.412, 6.281, 13.242], [2.328, 8.208, 13.515], [9.108, 6.318, 18.818], [9.837, 9.585, 15.128], [7.278, 3.883, 20.689], [7.938, 4.43, 16.666], [7.079, 6.531, 16.979], [3.902, 8.098, 17.212], [0.237, 2.374, 18.965], [8.217, 9.542, 13.391]]}, "run_times": ["melt and quench of 2 cells with the learned potential PET-MAD, 64 runs (168 atoms): 2,501 to 6,194 s each on 4 vCPUs (AMD EPYC, Intel Xeon).", "r²SCAN relaxation in VASP, 128 runs (168 atoms): 1,434 to 18,487 s each on 16 vCPUs (AMD EPYC, Intel Xeon).", "HSE06 single point in VASP, 4 runs (168 atoms): 1,682 to 2,807 s each on 16 vCPUs (AMD EPYC, Intel Xeon)."]}